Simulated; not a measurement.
{"formula": "Sc2CoSi2", "space_group": "Pbam", "property": "magnetocrystalline anisotropy and orbital moments", "method": {"name": "r²SCAN with spin–orbit coupling, in the projected form, by second variation, summed by tetrahedra, without the spins' canting", "program": "dft", "known_error": "On 20 ferromagnetic metals in our tests, given their measured structures and orders, it had the measured easy direction for 16 and the anisotropy constant within a factor of two for 10, but another order can reverse its sign. r²SCAN has no unique form for spins that can tilt. On 60 random magnets with small cells, in the DFT code but with smearing, older PAW data and coarser k-meshes, the spin–orbit part in its multicollinear form, which we trust less, differed from the projected form's by a median of 21%, and had the other sign for 6."}, "notes": ["An element's sites are numbered as they come in the structure.", "The remaining notes are on the crystal's structure and ground state.", "r²SCAN puts the magnetic metals Cr, Fe and Co too low in energy beside many of their compounds, so one that has been made can seem unstable, most of all where that element is among its competing phases.", "r²SCAN can give a metal moments that are too large, or that the real one lacks, and can choose the wrong order."], "caution": "The crystal's structure or ground state is in some doubt; see the notes after the results.", "structure": {"cell": {"a": 5.952, "b": 6.309, "c": 4.205}, "sites": [["Sc", "4g", 0.208, 0.361, 0], ["Co", "2b", 0, 0, 0.5], ["Si", "4h", 0.1337, 0.645, 0.5]], "relaxed_in": "r²SCAN", "starting_structure": "a calculated one from the Alexandria database"}, "values": {"anisotropy_constant_MJ_per_m3": 0.15, "anisotropy_energy_meV_per_magnetic_atom": 0.076, "easy_axis": "a", "hard_axis": "c", "direction_is_clear_of_the_k_point_error": true, "orbital_moments_μB": {"spins along a": {"Co": 0.053}, "spins along b": {"Co": 0.039}}}, "ground_state": {"method": "r²SCAN", "program": "dft", "energy_above_hull_meV_per_atom": 94, "magnetic_order": "antiferromagnetic"}, "notes_on_the_results": {"notes": ["In the calculated order, spins are opposed in all of the Co–Co pairs at 4.21 Å and in half at 4.34 Å. The real crystal's pattern can be another.", "Spin–orbit coupling is added to the collinear state by second variation. In r²SCAN the spin moments within atomic spheres are Co ±0.76 μB.", "The easiest direction is a. Spins along b cost 0.076 meV per magnetic atom more, and along c, the hardest, 0.114. The barrier between the first two is K = 0.154 MJ/m³, to within about 0.005 from the k-points and how they are summed.", "In meV per magnetic atom, the energy along b less that along a is made of +0.072 from spin–orbit coupling in second variation with smearing, +0.005 from removing the smearing and +0.000 from the dipolar fields between the atoms (without a sample's shape). Half the change in each element's spin–orbit energy is Sc +0.001, Co +0.066, Si +0.004. That splits what two elements cause together equally between them, and would add up to the first part if second order were exact.", "Orbital moments are means over a site's atoms, projected on orthogonalised (Löwdin) atomic orbitals, in second variation, and positive where parallel to the atom's spin.", "The dipolar part is summed over the spin density of the run without spin–orbit coupling. It leaves out each atom's field on itself, taking an atom to be all the points that lie nearest to it.", "In its projected form, r²SCAN sees the spin density only along the direction that is being tested, so a tilt of the spins away from that direction has no exchange field. Symmetry lets the spins cant when they lie along some of these directions. The projected form leaves out the energy of that canting, which can exceed the whole anisotropy, and reverse its sign.", "The finest k-mesh has 1,200 points. The directions' energies are summed on it by tetrahedra, which have no smearing but converge more slowly with the k-mesh. The density, the spin and orbital moments and the elements' shares have a Gaussian smearing of 0.1 eV. The PAW data and the cutoff, of 561 eV, are the defaults of the DFT code.", "The anisotropy is for 0 K, and includes the dipolar energy. We haven't tested the orbital moments against measurements. The anisotropy belongs to the distorted crystal, and can be quite different in space group P4/mbm, with which the relaxation began.", "The remaining notes are on the crystal's structure and ground state.", "The crystal's relaxation began in space group P4/mbm with 10 atoms in the primitive cell, and didn't keep that symmetry.", "Another structure of this formula, one from the Materials Project in space group C2/m, lies 91 meV per atom below the crystal.", "Against the structure on which the magnetic orders were first compared, the lowest one's relaxation strains the crystal by up to 4.4% and shifts atoms by up to 0.31 Å."]}, "run_times": {"this_property": ["r²SCAN single point (20 atoms, 150 k-points, spin-polarised): 65 s on 8 vCPUs (Intel Xeon).", "NumPy and SciPy, dipolar sum over the spin density: 11 s on 8 vCPUs (Intel Xeon).", "r²SCAN single point with force-theorem magnetic anisotropy, continued from the converged state (20 atoms, 150 k-points, 1,200-point k-mesh for the non-self-consistent bands, spin-polarised): 8.2 min on 8 vCPUs (Intel Xeon).", "Together these used 75 vCPU-minutes."]}}